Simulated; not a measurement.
{"fragment": "Si2Cl6", "formula": "Si2Cl6", "covered_by": "acac*, 4 in the cell, or 2.6 a nm²", "abbreviations": {"acac": "acetylacetonate, C5H7O2"}, "face": "CoSi(100)", "about": "Part of a network of reactions for the thermal atomic layer deposition of CoSi on itself. The slab was cut from the crystal at rev-vdW-DF2's lattice (a = 4.419 Å), and is 7.5 Å thick, with its lowest 50% of atoms held and Co and Si outermost. In rev-vdW-DF2 it had the lowest surface energy, by only 1 to 3%, of 29 endings of 6 low-index faces that aren't polar, each in its smallest cell, at chemical potentials midway between those of the film's equilibria with its two neighbouring solids. In rev-vdW-DF2's tests of this slab with Cl, CO and an adatom, a finer k-mesh than the energies' moved an energy of adsorption by up to 0.008 eV (0.5%), a wider cell (where the site was the same) by 0.005 eV (0.3%), and more held layers by 0.01 eV (0.7%), where the percentages are of those energies' mean size. The clean slab has no moment in rev-vdW-DF2, but r²SCAN+rVV10 has a magnetic state that is 20 meV an atom lower, which isn't used.", "method": "Plane-wave PAW DFT in our DFT code. rev-vdW-DF2 made the structures and vibrations, from starts that learned potentials proposed, and r²SCAN+rVV10, optB88-vdW and RPBE are single points on those structures. optB88-vdW is close kin to rev-vdW-DF2, so their agreement shows little. RPBE has no dispersion, so it binds large fragments too weakly, to the slab and to each other. A star marks what is adsorbed. Energies are electronic, with no zero-point energy unless they say so. PET-MAD ran with D3 dispersion. The slab is Co64Si64, with its lowest 64 atoms held, in a cell of 1.56 nm² by 30 Å, with a dipole correction. Its k-mesh is 2×2 shifted for structures and 2×2 shifted for energies, which are extrapolated from a Gaussian smearing of 0.2 eV. Each energy had a search for lower electronic states. rev-vdW-DF2's also tested for a magnet, and the other methods have spin only where it found one. In a bond or a structure the slab's atoms are marked (s) and the layer's (l), and z is from the slab's highest atom under the layer alone. Atoms count as bonded within 1.22 times the sum of their covalent radii plus 0.1 Å, and hollows of different stacking aren't told apart. Wavenumbers are with the slab held still, so by the reduced mass the stretch of a bond to one of its atoms is too low, by up to about half where that atom is much the lighter. The layer is held still too, so the stretch of a heavy atom's bond to one of its light atoms can be several times too low. The layer's copies are spectators, and whatever the equation names is added to them. Every structure has that same count, which stay whole on the slab but are arranged anew, and its energy is taken against the layer alone, as its own search arranged it, which needn't be the lowest way. What is added can squeeze the spectators into the rest of a small cell, which can cost more than on a wide face at this coverage. Only a metal atom that is added, bare or in a complex, may bond to spectators, and not if one of its ligands is their like. Any other bond to one counts as another species, and so as another step. Whether such a layer would form, or last at a process's temperature, isn't tested here.", "the_layer_alone_in_rev-vdW-DF2": {"copies_by_their_bonds": {"C to 1 Co (×3); O to 1 Si (×2)": 1, "C to 1 Co (×2); O to 1 Si (×2)": 1, "C to 1 Co; C to 1 Co and 1 Si; O to 1 Si (×2)": 1, "O to 1 Co; O to 1 Si": 1}}, "known_errors": ["Against 9 binding energies of H, O and small molecules on Ru, Rh and Ir, derived from measurements, the mean absolute error was 0.33 eV (29% of the mean size) in rev-vdW-DF2, 0.49 (43%) in r²SCAN+rVV10, 0.33 (29%) in optB88-vdW and 0.29 (25%) in RPBE. In rev-vdW-DF2, all of them were too strong. RPBE's error is mostly that of NH₃ and two alkanes, which it binds too weakly or not at all. In rev-vdW-DF2, 7 differences between them of over 0.2 eV (0.61 on average) were 25% off, and 100% had the right sign. So rev-vdW-DF2 missed our pass mark (0.2 eV and 25%, with differences under 50% off and 85% right in sign). Trends between faces are barely tested. No measured case had a halogen, a precursor or a large ligand, or was on Mo or a compound.", "That check is of clean faces. Among spectators only two values were checked, water's binding among O on Ru and CO's barrier to burning among O on Rh (with 0.44 of a layer, against the measured 0.5), and the mean absolute error was 0.18 eV (20% of the mean size) in rev-vdW-DF2, 0.33 (37%) in r²SCAN+rVV10, 0.18 (21%) in optB88-vdW and 0.27 (30%) in RPBE. These are too few for a pass.", "A lower arrangement may exist. A fragment that is no step's reactant has seldom had such a start.", "Of 161 random states and tops on covered faces, a search twice as long from another seed found one lower by over 0.1 eV for 29 (18%), by 1.12 eV at most, and only a higher one for 25. It found one for 1 of the 2 that had none.", "In 14 random cases with no spin in the narrower cells, VASP's r²SCAN+rVV10 gave the saddles' heights over their two ends within 0.008 eV of this program's on average (1.0% of their mean size), and 0.04 eV at worst."], "search": "The learned potential PET-MAD relaxed 56 starts, and then 32 changes to the lowest. The starts brought the free molecule down onto the layer or into a hole in it, or took its poses from the clean face, so a lower form may lie behind a barrier. Some were set aside, as it broke up (2 starts); it bonded to a spectator (1 start). Another learned potential relaxed the lowest again. DFT relaxed 4 of the proposed structures.", "reaction": "Si2Cl6(g) → Si2Cl6*", "its_energy_eV": {"covered": {"rev-vdW-DF2": -0.53, "r²SCAN+rVV10": -0.55, "optB88-vdW": -0.76, "RPBE": 0.25, "range": "1.01 eV, 193% of their mean size (0.23 eV without RPBE)", "signs": "differ, but only by RPBE's"}, "clean": {"rev-vdW-DF2": -1.74, "r²SCAN+rVV10": -1.86, "optB88-vdW": -1.77, "RPBE": 0.14}}, "rise_from_the_clean_face_eV": {"rev-vdW-DF2": 1.21, "r²SCAN+rVV10": 1.31, "optB88-vdW": 1.01, "RPBE": 0.11, "range": "1.20 eV, 132% of their mean size (0.30 eV without RPBE)", "signs": "agree"}, "entrance": {"about": "A rough estimate of what it costs to get through the layer. PET-MAD pressed the molecule through the layer onto the slab and lifted it off in several ways, and DFT relaxed only the highest point of the lowest one or two, with the height of its centre held and springs that keep its bonds from stretching far, which can raise it. A point whose layer then moved by over 0.8 Å is passed over, so the easiest way in may be lower. It lay 5.4 Å from the slab. That is no saddle, it includes any rearranging of the layer, and the factor has no entropy. The layer moved by up to 0.6 Å in that relaxation, so a point further in may lie higher.", "above_the_free_molecule_eV": {"rev-vdW-DF2": 1.61, "r²SCAN+rVV10": 1.61, "optB88-vdW": 1.52, "RPBE": 1.94, "range": "0.42 eV, 25% of their mean size (0.09 eV without RPBE)", "signs": "agree"}, "°C": [200, 300, 400], "log10_Boltzmann_factor": {"rev-vdW-DF2": [-17.1, -14.1, -12.0], "r²SCAN+rVV10": [-17.1, -14.2, -12.0], "optB88-vdW": [-16.2, -13.4, -11.4], "RPBE": [-20.7, -17.1, -14.5], "range": [4.5, 3.7, 3.1], "range_without_RPBE": [0.9, 0.8, 0.6]}}, "in_rev-vdW-DF2": {"bonded": "it lies clear of the slab", "bonded_on_the_clean_face": "Cl to 1 Co (×3); Si to 1 Co", "bonds_to_the_slab_Å": "none, and the nearest contact is 4.51 Å", "own_bonds_Å": {"Cl1–Si2": 2.05, "Si2–Cl3": 2.05, "Si2–Cl4": 2.05, "Si2–Si5": 2.35, "Si5–Cl6": 2.05, "Si5–Cl7": 2.03, "Si5–Cl8": 2.05}, "bader_charge_e": -0.0, "bader_charges_e": {"Cl1": -0.72, "Si2": 2.11, "Cl3": -0.72, "Cl4": -0.72, "Si5": 2.18, "Cl6": -0.72, "Cl7": -0.7, "Cl8": -0.72}, "work_function_eV": {"the_layer_alone": 3.63, "with_it": 3.78}, "wavenumbers_cm-1": "13 16 22 29 32 37 40 62 70 116 118 127 164 168 197 200 229 330 433 558 565 570 584 596", "to_the_nearest_spectators_Å": ["Cl4–H(l) 2.92", "Cl7–O(l) 3.11", "Cl7–H(l) 3.18"], "structure_Å": "Cl1 0.00 0.00 8.32; Si2 0.52 -0.54 6.41; Cl3 1.13 -2.50 6.40; Cl4 -1.12 -0.33 5.20; Si5 2.30 0.81 5.68; Cl6 1.59 2.68 5.23; Cl7 3.18 -0.03 4.05; Cl8 3.67 0.96 7.20; H(l) -0.76 1.78 3.21; O(l) 4.09 -1.39 1.41; H(l) 6.29 -0.69 3.95"}, "notes": ["Some of the clean face's values are from a cell of another width.", "Si2Cl6* is bound differently on the clean face (Cl to 1 Co (×3); Si to 1 Co), so the two faces' values are of unlike states."], "doubts": ["Some of these results are doubtful; see the notes after them."], "notes_on_the_results": {"doubts": ["In rev-vdW-DF2 2 of 5 starts of Si2Cl6* on the clean face didn't stay as they were. The lowest of those became SiCl2SiCl3* + Cl*, 0.03 eV above the given state, which may be short-lived."]}, "run_times": ["a search for a fragment's layers with the learned potential PET-MAD (268 atoms): 9,609 s on 16 vCPUs (AMD EPYC).", "anneals by molecular dynamics, and relaxations with a learned potential, and not DFT (184 atoms): 136 s on one shared H100.", "relaxations with a learned potential, and not DFT, 2 runs (184 to 192 atoms): 2 s each on one shared H100.", "rev-vdW-DF2 relaxation of a slab in our DFT code, 8 runs (184 to 192 atoms): 421 to 2,542 s each on 16 vCPUs (AMD EPYC, Intel Xeon).", "rev-vdW-DF2 single point on a slab in our DFT code, with a search for lower electronic states, 5 runs (184 to 192 atoms): 81 to 3,407 s each on 16 vCPUs (AMD EPYC, Intel Xeon).", "a search for a fragment's poses with the learned potential PET-MAD (136 atoms): 1,127 s on 16 vCPUs (AMD EPYC).", "a search for a fragment's poses among spectators with the learned potential PET-MAD (192 atoms): 3,241 s on 16 vCPUs (AMD EPYC).", "r²SCAN+rVV10 single point on a slab in our DFT code, with a search for lower electronic states, 3 runs (184 to 192 atoms): 488 to 887 s each on 16 vCPUs (AMD EPYC, Intel Xeon).", "optB88-vdW single point on a slab in our DFT code, with a search for lower electronic states, 3 runs (184 to 192 atoms): 86 to 99 s each on 16 vCPUs (AMD EPYC).", "RPBE single point on a slab in our DFT code, with a search for lower electronic states, 3 runs (184 to 192 atoms): 61 to 127 s each on 16 vCPUs (AMD EPYC, Intel Xeon).", "rev-vdW-DF2 force constants of an adsorbate by finite differences in our DFT code, 2 runs (192 atoms): 980 to 1,103 s each on 16 vCPUs (AMD EPYC).", "rev-vdW-DF2 relaxation with a molecule's height held in our DFT code, with the learned potential PET-MAD choosing the steps (192 atoms): 360 s on 16 vCPUs (Intel Xeon)."]}